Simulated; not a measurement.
{"formula": "NbO(PO4)", "space_group": "Pna2_1", "property": "dielectric response", "method": {"name": "r²SCAN perturbation theory, at 0 K", "program": "dft", "known_error": "In our tests against measurements, in r²SCAN, electronic permittivities under 5, in transition metals' compounds, were typically 10% off (4 crystals), and static ones from 20 to 40 were 16% off (20, mostly measured at room temperature)."}, "notes": ["The indices and the reflectance, at normal incidence, hold well below the gap and above the vibrations, and the polarisability is by Clausius and Mossotti's relation. A single permittivity is a mean over directions, and the single index and the reflectance follow from the mean electronic permittivity. The principal indices are listed lowest first, and the birefringence is their spread.", "Tensors have x along a and y in the plane of a and b, and a Born tensor is that of the atom at its site's listed position, with a row for each direction of the field. An element's sites are numbered in the structure's order.", "The listed frequencies are harmonic, at Γ and transverse, with each degenerate set given once. Stability away from Γ wasn't calculated.", "The static permittivity is for a cell that keeps its shape, so it leaves out any part from a piezoelectric strain.", "The remaining notes are on the crystal's structure and ground state.", "The gap in r²SCAN is typically 20 to 30% too narrow, by our tests."], "structure": {"cell": {"a": 11.329, "b": 6.703, "c": 5.35}, "sites": [["Nb", "4a", 0.0624, 0.1676, 0], ["P", "4a", 0.154, 0.4716, 0.4895], ["O", "4a", 0.005, 0.017, 0.2723], ["O", "4a", 0.082, 0.6652, 0.5008], ["O", "4a", 0.1221, 0.3363, 0.7078], ["O", "4a", 0.1329, 0.3696, 0.2394], ["O", "4a", 0.2147, 0.0272, 0.0063]], "relaxed_in": "r²SCAN", "starting_structure": "a calculated one from the Materials Project"}, "values": {"static_permittivity": 28.7, "electronic_permittivity": 3.85, "ionic_permittivity": 24.8, "refractive_index": 1.96, "principal_refractive_indices": [1.914, 1.948, 2.021], "birefringence": 0.107, "reflectance_below_the_gap": 0.105, "electronic_polarisability_Å3_per_formula_unit": 11.8, "static_permittivity_tensor": [[14.3, 0, 0], [0, 18.2, 0], [0, 0, 53.5]], "electronic_permittivity_tensor": [[3.66, 0, 0], [0, 3.8, 0], [0, 0, 4.09]], "born_charges_e": [{"site": "Nb", "mean": 8.0, "tensor": [[7.05, 0.28, -0.2], [0.22, 7.81, -0.44], [0.28, 0.55, 9.13]]}, {"site": "P", "mean": 5.29, "tensor": [[5.71, 0.14, 0.16], [0.25, 5.43, 0.27], [-0.13, -0.23, 4.74]]}, {"site": "O1", "mean": -3.23, "tensor": [[-1.73, -1.27, 1.42], [-1.28, -3.01, 2.26], [1.98, 3.13, -4.94]]}, {"site": "O2", "mean": -2.48, "tensor": [[-2.92, 1.62, -0.01], [2.08, -3.34, -0.08], [0.07, 0.01, -1.16]]}, {"site": "O3", "mean": -2.48, "tensor": [[-1.54, -0.64, 0.82], [-0.67, -2.55, 1.73], [0.78, 1.6, -3.34]]}, {"site": "O4", "mean": -2.48, "tensor": [[-1.6, -0.68, -0.81], [-0.71, -2.61, -1.71], [-0.75, -1.55, -3.24]]}, {"site": "O5", "mean": -2.62, "tensor": [[-4.97, 1.52, 0.05], [1.24, -1.71, -0.01], [0.02, -0.02, -1.19]]}], "infrared_active_frequencies_cm-1": [74, 79, 97, 122, 130, 141, 146, 150, 155, 177, 193, 205, 216, 218, 225, 238, 245, 248, 263, 283, 289, 294, 295, 304, 315, 316, 354, 362, 364, 366, 369, 406, 417, 417, 426, 431, 526, 574, 579, 583, 587, 590, 597, 599, 614, 618, 765, 788, 970, 970, 981, 1004, 1023, 1026, 1029, 1085, 1099, 1117, 1160, 1183], "permittivity_that_each_adds": [0.0, 0.61, 0.01, 0.02, 0.0, 0.01, 0.0, 13.4, 0.05, 0.01, 0.66, 0.95, 0.38, 0.04, 0.56, 0.03, 0.0, 2.22, 0.0, 0.37, 1.04, 1.34, 0.01, 0.03, 0.11, 0.03, 0.08, 0.0, 0.02, 0.01, 0.01, 0.0, 0.0, 0.01, 0.0, 0.0, 0.97, 0.03, 0.0, 0.01, 0.04, 0.0, 0.0, 0.01, 0.0, 0.0, 0.2, 0.52, 0.0, 0.44, 0.18, 0.0, 0.3, 0.0, 0.0, 0.0, 0.0, 0.0, 0.05, 0.01], "other_optical_frequencies_cm-1": [48, 62, 78, 144, 179, 193, 217, 282, 294, 334, 378, 388, 433, 520, 590, 592, 607, 999, 1026, 1093, 1219], "highest_polar_longitudinal_frequency_cm-1": 1234}, "ground_state": {"method": "r²SCAN", "program": "dft", "energy_above_hull_meV_per_atom": 0, "magnetic_order": "none"}, "notes_on_the_results": {"notes": ["Of the 24.8 that the ions add to the mean permittivity, 13.4 comes from the vibration at 150 cm⁻¹ (kinetic energy 55% O and 43% Nb) and 2.22 from that at 248 cm⁻¹ (51% O and 48% Nb). The lowest vibration that adds 0.1 or more is at 79 cm⁻¹ (91% O), and adds 0.61. The polar vibrations' mean frequency, weighted by what each adds and taken over inverse squares, is 172 cm⁻¹.", "The lowest optical vibration's kinetic energy is 66% O, 22% Nb and 12% P, and the highest one's 69% O and 31% P."]}, "run_times": {"this_property": ["r²SCAN DFPT Γ-point phonons, permittivity and Born charges with their ground state (28 atoms, 40 k-points, further k-points of its own for the field's response): 1.8 min on 16 vCPUs (AMD EPYC)."]}}